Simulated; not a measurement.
{"formula": "Sr2Cu2Sn3", "space_group": "Cmcm", "property": "optical response and colour of a metal", "method": {"name": "r²SCAN", "program": "dft", "known_error": "In our tests on 21 metals, its reflectance near 633 nm missed the measured one by 4 percentage points in the median, but by 19 to 28 in copper, TiN and AuAl₂, and in an earlier test by 38 in VN."}, "notes": ["The spectrum is that of independent particles, without local fields or spin–orbit coupling. The free electrons' damping isn't calculated, but taken as 0.1 eV. The transitions between bands are smeared by 0.1 eV, and their lifetimes, which would smooth peaks and dips, are left out.", "A reflectance is a flat surface's at normal incidence, and the colour is that of its mirror reflection in daylight. They and ε are means over polarisations. The film is free-standing and has that mean ε, and the sunlight is AM1.5G. The sphere is far smaller than the wavelength, and a value for a range is a mean over photon energy.", "r²SCAN puts the filled d bands of Cu too high, so any transitions from them begin too low, in a true metal by some tenths of an eV.", "The lowest plasmon is taken as the first energy at which ε₁ rises through zero with an ε₂ under 2, or under 5 if that zero is sharp. The strongest peak of energy loss can lie far higher. Over 8 eV ε₁ often grazes zero, so the plasmon can be many eV wide, and another zero could have counted. Its energy hasn't been tested against measurement."], "values": {"unscreened_plasma_energy_of_free_electrons_eV": 3.33, "least_unscreened_plasma_energy_over_polarisations_eV": 2.39, "polarisation_of_plasmon_and_onset": "along a", "lowest_plasmon_eV": 12.26, "interband_onset_eV": null, "reflectance_percent": {"450 nm": 51, "550 nm": 54, "633 nm": 50, "650 nm": 49}, "permittivity_at_633_nm": {"ε1": 6.4, "ε2": 21}, "interband_ε2": {"0.5 eV": 27, "0.75 eV": 21, "1 eV": 14, "1.25 eV": 9.8, "1.5 eV": 14, "2 eV": 21, "3 eV": 13, "5 eV": 6.3}, "colour_CIELAB": {"L*": 78, "a*": -3, "b*": 2, "C*": 4}, "sunlight_absorbed_by_an_opaque_piece_percent": 50, "daylight_through_a_10_nm_film_percent": 22, "width_of_hyperbolic_range_eV": 0.0, "absorption_of_a_small_sphere_in_water_um2_per_um3": {"400 to 700 nm": 15, "700 to 1350 nm": 7.1}, "mean_interband_ε2_from_800_to_2500_nm": 16}, "structure": {"cell": {"a": 4.769, "b": 20.233, "c": 7.354}, "sites": [["Sr", "4c", 0, 0.0528, 0.25], ["Sr", "4c", 0, 0.8354, 0.25], ["Cu", "8f", 0, 0.3112, 0.5774], ["Sn", "4c", 0, 0.2238, 0.25], ["Sn", "8f", 0, 0.4326, 0.06]], "relaxed_in": "r²SCAN", "starting_structure": "a calculated one from the Alexandria database"}, "ground_state": {"method": "r²SCAN", "program": "dft", "energy_above_hull_meV_per_atom": 85, "magnetic_order": "none"}, "notes_on_the_results": {"notes": ["The free electrons' plasma energy is 3.33 eV (3.9 along a, 3.5 along b and 2.4 along c). The plasmon is given for light polarised along a, where the crystal conducts best. That polarisation's ε₁ first rises through zero at 1.24 eV, but with an ε₂ of 5.6 that is too damped to count as a plasmon. The lowest zero that is sharp, or has little loss, is the plasmon at 12.26 eV.", "Up to 8 eV, the mean ε₂ of the transitions between bands has a local peak of 21 at 2.0 eV. For light polarised along a, the ε₂ of the transitions between bands is already over 1 at 0.3 eV, the lowest energy that is looked at, so no onset is given. A clear window, in which it stays under 1 just above the plasmon, is looked for only where the plasmon lies under 5 eV.", "At 633 nm, by axis, ε is 11 + 9.5i along a, 1.5 + 32i along b and 7.3 + 23i along c. Depending on the polarisation, it reflects 37% along a, 60% along b and 52% along c, a contrast of 23 points.", "Between 0.5 and 5 eV, a small sphere of it in water absorbs with its most prominent peak at 1.16 eV, where its cross-section for each volume is 10 μm² per μm³ and ε is −2.7 + 6.4i for the polarisation that absorbs most. By 5 eV that cross-section has risen further, to 84. The sphere's plasmon needs ε₁ near −3.5 and a small ε₂.", "From 2.03 eV to 3.12 eV, ε₁ is negative for one polarisation and positive for another, and that is the widest of several such stretches. But to count as hyperbolic it has to be larger in size than ε₂ in both, and no such range is 0.05 eV wide. Within that stretch it comes nearest at 2.32 eV, where ε is 6.1 + 17i along a, −8.0 + 22i along b and 0.60 + 19i along c."]}, "run_times": {"this_property": ["r²SCAN single point with independent-particle optics (14 atoms, 162 k-points, 220 bands, k·p interpolation between the k-points): 6.9 min on 4 vCPUs (Intel Xeon)."]}}